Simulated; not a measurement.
{"series": "Loss of I from MMeI as a radical, in the gas", "what_changes": "the central atom, M", "about": "These values are gathered from the members' own records, and the series may have further members that aren't given here. A pair of members is compared in the methods that have both. The methods disagree on it if two put it in opposite orders, each by more than any stated margin, and it's otherwise too close to tell if one is within that margin. Signs are counted likewise. A percentage is null where the mean size is within the margin. Agreement between methods doesn't show that they're right.", "quantities": [{"quantity": "the reaction's enthalpy at 298 K, in kJ/mol", "methods_and_checks": ["Single points, in Gaussian bases, on PBE0-D3(BJ) structures, with shared vibrational and spin–orbit terms. CCSD(T) is in a triple-zeta basis, with MP2's correction to quadruple zeta. A member may never have been made. The check that follows covers only the members that are marked as within it. On 36 measured main-group bond enthalpies (nearly all to H, halogens or alkyls, and none of them to Ga or In), ωB97M-V is off by a mean of 10 kJ/mol (3.1%), and passes the marks that were set beforehand."], "members": [{"member": "ZnMeI", "note": "It's within the check.", "ωB97M-V": 327.3, "PBE0-D3(BJ)": 331.8, "r²SCAN-D4": 331.3, "ωB97M(2)": 341.4, "CCSD(T)": 343.2}, {"member": "SeMeI", "note": "It's within the check. SeMe has a degenerate ground state, whose spin–orbit lowering (about 10 kJ/mol to first order) is treated only roughly, and may be missed in part or wholly. Every method shares that error.", "ωB97M-V": 158.3, "PBE0-D3(BJ)": 177.0, "r²SCAN-D4": 172.1, "ωB97M(2)": 173.5, "CCSD(T)": 170.5}, {"member": "TeMeI", "note": "It's within the check. TeMe has a degenerate ground state, whose spin–orbit lowering (about 22 kJ/mol to first order) is treated only roughly, and may be missed in part or wholly. Every method shares that error.", "ωB97M-V": 150.5, "PBE0-D3(BJ)": 169.9, "r²SCAN-D4": 163.4, "ωB97M(2)": 166.1, "CCSD(T)": 162.4}], "agreement": {"margin": 4.0, "all methods": {"on_each_member's_sign": {"agree": 3, "disagree": 0}, "on_each_pair's_order": {"agree": 3, "disagree": 0}}, "PBE0-D3(BJ) against ωB97M-V": {"on_each_member's_sign": {"agree": 3, "disagree": 0}, "on_each_pair's_order": {"agree": 3, "disagree": 0}, "mean_difference": 14.2, "mean_absolute_difference_as_percent_of_the_mean_size": 6.7, "mean_absolute_difference_in_changes_between_members_as_percent_of_their_mean_size": 8.4}, "r²SCAN-D4 against ωB97M-V": {"on_each_member's_sign": {"agree": 3, "disagree": 0}, "on_each_pair's_order": {"agree": 3, "disagree": 0}, "mean_difference": 10.2, "mean_absolute_difference_as_percent_of_the_mean_size": 4.8, "mean_absolute_difference_in_changes_between_members_as_percent_of_their_mean_size": 5.5}, "ωB97M(2) against ωB97M-V": {"on_each_member's_sign": {"agree": 3, "disagree": 0}, "on_each_pair's_order": {"agree": 3, "disagree": 0}, "mean_difference": 15.0, "mean_absolute_difference_as_percent_of_the_mean_size": 7.1, "mean_absolute_difference_in_changes_between_members_as_percent_of_their_mean_size": 0.8}, "CCSD(T) against ωB97M-V": {"on_each_member's_sign": {"agree": 3, "disagree": 0}, "on_each_pair's_order": {"agree": 3, "disagree": 0}, "mean_difference": 13.3, "mean_absolute_difference_as_percent_of_the_mean_size": 6.3, "mean_absolute_difference_in_changes_between_members_as_percent_of_their_mean_size": 2.3}}}, {"quantity": "the length of the bond that breaks, in Å", "methods_and_checks": ["Relaxed in PBE0-D3(BJ), in the DFT code. On 33 measured gas-phase bond lengths, PBE0-D3(BJ) is off by a mean of 0.009 Å (0.5%), and passes the marks that were set beforehand."], "members": [{"member": "ZnMeI", "PBE0-D3(BJ)": 2.415}, {"member": "SeMeI", "PBE0-D3(BJ)": 2.504}, {"member": "TeMeI", "PBE0-D3(BJ)": 2.687}]}]}